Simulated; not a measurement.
{"formula": "LaScAu", "space_group": "P4/nmm", "property": "optical response and colour of a metal", "method": {"name": "r²SCAN", "program": "dft", "known_error": "In our tests on 21 metals, its reflectance near 633 nm missed the measured one by 4 percentage points in the median, but by 19 to 28 in copper, TiN and AuAl₂, and in an earlier test by 38 in VN."}, "notes": ["The spectrum is that of independent particles, without local fields or spin–orbit coupling. The free electrons' damping isn't calculated, but taken as 0.1 eV. The transitions between bands are smeared by 0.1 eV, and their lifetimes, which would smooth peaks and dips, are left out.", "A reflectance is a flat surface's at normal incidence, and the colour is that of its mirror reflection in daylight. They and ε are means over polarisations. The film is free-standing and has that mean ε, and the sunlight is AM1.5G. The sphere is far smaller than the wavelength, and a value for a range is a mean over photon energy. The dip is the lowest clear local minimum from 390 to 750 nm, and its place is only rough.", "r²SCAN puts the filled d bands of Au too high, so any transitions from them begin too low, in a true metal by some tenths of an eV. r²SCAN misplaces the f levels of La, so the transitions from or to them are unreliable.", "The lowest plasmon is taken as the first energy at which ε₁ rises through zero with an ε₂ under 2, or under 5 if that zero is sharp. The strongest peak of energy loss can lie far higher."], "values": {"unscreened_plasma_energy_of_free_electrons_eV": 3.62, "least_unscreened_plasma_energy_over_polarisations_eV": 3.07, "polarisation_of_plasmon_and_onset": "along c", "lowest_plasmon_eV": 5.56, "interband_onset_eV": null, "reflectance_percent": {"450 nm": 48, "550 nm": 60, "633 nm": 57, "650 nm": 57}, "permittivity_at_633_nm": {"ε1": -0.62, "ε2": 23}, "dip_in_reflectance": {"wavelength_nm": 420, "reflectance_percent": 43}, "interband_ε2": {"0.5 eV": 33, "0.75 eV": 21, "1 eV": 19, "1.25 eV": 21, "1.5 eV": 22, "2 eV": 23, "3 eV": 11, "5 eV": 5.2}, "plasmonic_quality_−ε1/ε2_at_633_nm": 0.03, "colour_CIELAB": {"L*": 81, "a*": -5, "b*": 10, "C*": 11}, "sunlight_absorbed_by_an_opaque_piece_percent": 44, "daylight_through_a_10_nm_film_percent": 24, "width_of_hyperbolic_range_eV": 0.0, "absorption_of_a_small_sphere_in_water_um2_per_um3": {"400 to 700 nm": 20, "700 to 1350 nm": 5.6}, "mean_interband_ε2_from_800_to_2500_nm": 22}, "structure": {"origin_choice": 2, "cell": {"a": 4.737, "c": 7.09}, "sites": [["La", "2c", 0.25, 0.25, 0.3784], ["Sc", "2a", 0.75, 0.25, 0], ["Au", "2c", 0.25, 0.25, 0.7938]], "relaxed_in": "r²SCAN", "starting_structure": "a calculated one from the Open Quantum Materials Database"}, "ground_state": {"method": "r²SCAN", "program": "dft", "energy_above_hull_meV_per_atom": 0, "magnetic_order": "none"}, "notes_on_the_results": {"notes": ["The free electrons' plasma energy is 3.62 eV (3.1 across c and 4.5 along c). The plasmon is given for light polarised along c, where the crystal conducts best. With the transitions between bands, the lowest plasmon lies at 5.56 eV, where that polarisation's ε₁ rises through zero and ε₂, with the free electrons' part, is 2.8. With such a loss a zero counts only if its width is under a fifth of its energy, and this one's width is 0.85 eV. By axis, the lowest plasmons are: none under 8 eV (a zero at 0.83 eV is too damped) across c and 5.56 eV along c.", "Up to 8 eV, the mean ε₂ of the transitions between bands has a local peak of 7.3 at 6.8 eV. For light polarised along c, the ε₂ of the transitions between bands is already over 1 at 0.3 eV, the lowest energy that is looked at, so no onset is given. A clear window, in which it stays under 1 just above the plasmon, is looked for only where the plasmon lies under 5 eV.", "At 633 nm, by axis, ε is 2.7 + 25i across c and −7.3 + 20i along c. Depending on the polarisation, it reflects 55% across c and 62% along c, a contrast of 6 points by the unrounded values.", "The absorption of a small sphere of it in water has no strong, clear peak between 0.5 and 5 eV, but rises to 86 μm² per μm³ by 5 eV. The sphere's plasmon needs ε₁ near −3.5 and a small ε₂.", "From 0.84 eV to 2.02 eV, ε₁ is negative for one polarisation and positive for another, and that is the widest of several such stretches. But to count as hyperbolic it has to be larger in size than ε₂ in both, and no such range is 0.05 eV wide. Within that stretch it comes nearest at 1.00 eV, where ε is 7.2 + 19i across c and −9.7 + 24i along c."]}, "run_times": {"this_property": ["r²SCAN single point with independent-particle optics (6 atoms, 384 k-points, 79 empty bands): 13 min on 4 vCPUs (AMD EPYC)."]}}